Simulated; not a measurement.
{"step": "Ni(EtCp)2* → Ni(EtCp)* + (EtCp)*", "covered_by": "C2H5*, 8 in the cell, or 4.9 a nm²", "abbreviations": {"EtCp": "ethylcyclopentadienyl, C7H9"}, "face": "NiAl(110)", "about": "Part of a network of reactions for the thermal atomic layer deposition of NiAl on itself. The slab was cut from the crystal at rev-vdW-DF2's lattice (a = 2.881 Å), and is 6.2 Å thick, with its lowest 50% of atoms held and Al and Ni outermost. In rev-vdW-DF2 it had the lowest surface energy of 8 endings of 5 low-index faces that aren't polar, each in its smallest cell, at chemical potentials midway between those of the film's equilibria with its two neighbouring solids. In rev-vdW-DF2's tests of this slab with Cl, CO and an adatom, a finer k-mesh than the energies' moved an energy of adsorption by up to 0.02 eV (1.2%), a wider cell (where the site was the same) by 0.01 eV (1.1%), and more held layers by 0.04 eV (2.9%), where the percentages are of those energies' mean size.", "method": "Plane-wave PAW DFT in our DFT code. rev-vdW-DF2 made the structures and vibrations, from starts that learned potentials proposed, and r²SCAN+rVV10, optB88-vdW and RPBE are single points on those structures. optB88-vdW is close kin to rev-vdW-DF2, so their agreement shows little. RPBE has no dispersion, so it binds large fragments too weakly, to the slab and to each other. A star marks what is adsorbed. Energies are electronic, with no zero-point energy unless they say so. PET-MAD ran with D3 dispersion. The slab is Al56Ni56, with its lowest 56 atoms held, in a cell of 1.64 nm² by 30 Å, with a dipole correction. Its k-mesh is 2×2 shifted for structures and 3×3 for energies, which are extrapolated from a Gaussian smearing of 0.2 eV. Each energy had a search for lower electronic states. rev-vdW-DF2's also tested for a magnet, and the other methods have spin only where it found one. In a bond or a structure the slab's atoms are marked (s) and the layer's (l), and z is from the slab's highest atom under the layer alone. Atoms count as bonded within 1.22 times the sum of their covalent radii plus 0.1 Å, and hollows of different stacking aren't told apart. Wavenumbers are with the slab held still, so by the reduced mass the stretch of a bond to one of its atoms is too low, by up to about half where that atom is much the lighter. The layer is held still too, so the stretch of a heavy atom's bond to one of its light atoms can be several times too low. The layer's copies are spectators, and whatever the equation names is added to them. Every structure has that same count, which stay whole on the slab but are arranged anew, and its energy is taken against the layer alone, as its own search arranged it, which needn't be the lowest way. What is added can squeeze the spectators into the rest of a small cell, which can cost more than on a wide face at this coverage. Only a metal atom that is added, bare or in a complex, may bond to spectators, and not if one of its ligands is their like. Any other bond to one counts as another species, and so as another step. Whether such a layer would form, or last at a process's temperature, isn't tested here. Each reactant and product is at its lowest found, in a cell of its own with the whole layer. But Ni(EtCp)2* was sought by landing the free molecule, so a lower form may lie behind a barrier. A path may pass through such a form, and the values still count from the given one.", "the_layer_alone_in_rev-vdW-DF2": {"copies_by_their_bonds": {"C to 1 Al": 5, "C to 1 Al and 1 Ni": 2, "C to 1 Ni": 1}}, "search": "The learned potential PET-MAD began 32 scans, tried tops in 96 further arrangements of the spectators, and refined the lowest. DFT tried 1 of its lowest paths, and a lower one may exist. Moves between sites, of the spectators too, are taken to be faster than the step.", "known_errors": ["Against 15 barriers of small molecules on Ru, Rh, Ir and NiAl, derived from measurements (three are those of functionals that match molecular beams, one of them RPBE), the mean absolute error was 0.41 eV (46% of the mean size) in rev-vdW-DF2, 0.50 (55%) in r²SCAN+rVV10, 0.35 (39%) in optB88-vdW and 0.16 (18%) in RPBE. On average rev-vdW-DF2 put the 7 from the gas 0.56 eV (77%) too low, the 5 splittings on the surface 0.29 eV (31%) too low and the 3 recombinations 0.28 eV (22%) too high. In rev-vdW-DF2, 29 differences between them of over 0.2 eV (0.87 on average) were 58% off, and 86% had the right sign. So rev-vdW-DF2 missed our pass mark (0.2 eV and 25%, with differences under 50% off and 85% right in sign). RPBE met it. Trends between faces are barely tested. No measured case had a halogen, a precursor or a large ligand, or was on Mo or a silicide.", "In all 26 whole reactions that were checked against tabulated enthalpies (of metal halides, carbonyls and RuO₄), all four methods put the way from the gaseous precursor to the film too far uphill, by a mean 1.6 to 1.9 eV a molecule (47% to 57% of the mean size). Their spread doesn't show this error, and how it's shared among the steps is unknown.", "That check is of clean faces. Among spectators only two values were checked, water's binding among O on Ru and CO's barrier to burning among O on Rh (with 0.44 of a layer, against the measured 0.5), and the mean absolute error was 0.18 eV (20% of the mean size) in rev-vdW-DF2, 0.33 (37%) in r²SCAN+rVV10, 0.18 (21%) in optB88-vdW and 0.27 (30%) in RPBE. These are too few for a pass.", "A lower arrangement may exist. A fragment that is no step's reactant has seldom had such a start.", "It found one for 1 of the 2 that had none.", "In 14 random cases with no spin in the narrower cells, VASP's r²SCAN+rVV10 gave the saddles' heights over their two ends within 0.008 eV of this program's on average (1.0% of their mean size), and 0.04 eV at worst."], "outcome": "On the lowest proposed path DFT couldn't converge this step's saddle, so the barrier is only an estimate, which may be too high or too low. The top is no stationary point: DFT relaxed it with its reacting coordinates held where PET-MAD's path was highest, and with springs on any other bond within the adsorbate that was about to part. ", "top_above_the_reactants_eV": {"clean": {"rev-vdW-DF2": 0.75, "r²SCAN+rVV10": 0.88, "optB88-vdW": 0.78, "RPBE": 1.16}}, "top_above_the_free_molecule_eV": {"clean": {"rev-vdW-DF2": -0.28, "r²SCAN+rVV10": -0.15, "optB88-vdW": -0.36, "RPBE": 1.34}}, "in_rev-vdW-DF2": {"apart": {"Ni(EtCp)2*": "it lies clear of the slab"}, "at_the_top": {"bonds_to_the_slab_Å": {"C28–Al(s)": [2.36], "C30–Ni(s)": [2.34]}, "own_bonds_Å": {"C2–C6": 1.53, "Ni1–C9": 2.18, "C6–C9": 1.5, "Ni1–C10": 2.13, "C9–C10": 1.43, "Ni1–C12": 2.12, "C10–C12": 1.43, "Ni1–C14": 2.13, "C12–C14": 1.43, "Ni1–C16": 2.16, "C9–C16": 1.43, "C14–C16": 1.43, "C18–C22": 1.53, "C22–C25": 1.5, "C25–C26": 1.4, "C26–C28": 1.42, "C28–C30": 1.44, "C25–C32": 1.42, "C30–C32": 1.44}, "bader_charge_e": -0.25, "bader_charges_e": {"Ni1": 0.65, "C2": 0.03, "C6": 0.07, "C9": -0.09, "C10": -0.12, "C12": -0.11, "C14": -0.12, "C16": -0.11, "C18": 0.03, "C22": 0.06, "C25": -0.02, "C26": -0.05, "C28": -0.29, "C30": -0.23, "C32": -0.2}, "work_function_eV": {"the_layer_alone": 4.01, "with_it": 3.75}, "moment_of_the_cell_μB": 1.54, "to_the_nearest_spectators_Å": ["Ni1–C(l) 2.25", "Ni1–C(l) 2.28", "Ni1–H(l) 1.83", "H29–H(l) 2.15", "H29–H(l) 2.20"]}}, "notes": ["On the clean face, the saddle's mode hardly changes the reacting Ni–C distance, so it's mainly another motion, such as a turn, a slide or an approach to the slab.", "In RPBE the reactant lies above the free molecule at this structure, so barriers and rates from that state mean little there."], "run_times": ["a search for a fragment's layers with the learned potential PET-MAD (238 atoms): 16,288 s on 16 vCPUs (Intel Xeon).", "anneals by molecular dynamics, and relaxations with a learned potential, and not DFT (168 atoms): 111 s on one shared H100.", "relaxations with a learned potential, and not DFT (168 atoms): 2 s on one shared H100.", "rev-vdW-DF2 relaxation of a slab in our DFT code, 4 runs (168 atoms): 403 to 676 s each on 16 vCPUs (AMD EPYC, Intel Xeon).", "rev-vdW-DF2 single point on a slab in our DFT code, with a search for lower electronic states, 2 runs (168 atoms): 51 to 337 s each on 16 vCPUs (AMD EPYC).", "a search for a fragment's poses with the learned potential PET-MAD (145 atoms): 639 s on 16 vCPUs (AMD EPYC).", "a search for a step's saddles with the learned potential PET-MAD, 2 runs (145 to 201 atoms): 3,318 to 8,085 s each on 16 vCPUs (AMD EPYC, Intel Xeon).", "a search for a fragment's poses among spectators with the learned potential PET-MAD (201 atoms): 1,366 s on 16 vCPUs (Intel Xeon).", "rev-vdW-DF2 search for a saddle and its ends in our DFT code, with the learned potential PET-MAD choosing the steps (201 atoms): 7,809 s on 16 vCPUs (AMD EPYC).", "a run of our DFT code that needed more memory (168 atoms): 612 s on 16 vCPUs (AMD EPYC).", "rev-vdW-DF2 single point on a slab in our DFT code, with a search for lower electronic states, 2 runs (168 to 201 atoms): 267 to 639 s each on 32 vCPUs (AMD EPYC, Intel Xeon).", "r²SCAN+rVV10 single point on a slab in our DFT code, with a search for lower electronic states (168 atoms): 457 s on 16 vCPUs (Intel Xeon).", "optB88-vdW single point on a slab in our DFT code, with a search for lower electronic states (168 atoms): 176 s on 16 vCPUs (Intel Xeon).", "RPBE single point on a slab in our DFT code, with a search for lower electronic states (168 atoms): 138 s on 16 vCPUs (Intel Xeon).", "r²SCAN+rVV10 single point on a slab in our DFT code, with a search for lower electronic states (201 atoms): 363 s on 32 vCPUs (AMD EPYC).", "optB88-vdW single point on a slab in our DFT code, with a search for lower electronic states (201 atoms): 259 s on 32 vCPUs (AMD EPYC).", "RPBE single point on a slab in our DFT code, with a search for lower electronic states (201 atoms): 189 s on 32 vCPUs (AMD EPYC).", "rev-vdW-DF2 force constants of an adsorbate by finite differences in our DFT code, 6 runs (201 atoms): 1,748 to 6,811 s each on 16 vCPUs (AMD EPYC, Intel Xeon)."]}